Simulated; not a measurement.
{"material": "amorphous Ge₁₇Se₄₈Te₃₅", "nominal_atomic_percent": {"Ge": 17.0, "Se": 48.0, "Te": 35.0}, "how_its_cells_were_made": "A learned potential (a NEP) cooled 6 melts of about 100 atoms (starting temperature 1200 K) at 0.7 K/ps, under 0.3 GPa, and another, PET-MAD, annealed them. VASP, in r²SCAN+rVV10 without spin, then relaxed each glass's atoms and volume at 0 K. The melts were cooled under a load, which was chosen to bring six trial glasses near their measured densities. So fast a quench leaves more disorder than a real glass has, and the composition may really crystallise or unmix.", "cell": "Number 1 of 6. One cell's values scatter about the glass's.", "atoms_in_the_cell": {"Ge": 17, "Se": 48, "Te": 35}, "structure": {"method": "A learned potential's quench, last relaxed in r²SCAN+rVV10 by our DFT code.", "cubic_cell_side_angstrom": 14.858, "positions_angstrom": {"Ge": [[3.73, 5.48, 5.94], [4.16, 2.45, 2.08], [6.43, 6.47, 3.83], [8.08, 13.83, 12.78], [1.66, 7.64, 12.03], [4.76, 14.0, 11.43], [0.38, 5.05, 13.27], [1.43, 14.47, 10.1], [3.45, 13.52, 8.11], [6.32, 10.8, 11.43], [3.1, 6.76, 9.0], [6.38, 3.16, 5.33], [11.97, 2.39, 3.39], [13.48, 12.4, 1.17], [12.47, 3.68, 0.03], [12.59, 13.38, 3.91], [0.74, 9.89, 0.16]], "Se": [[4.13, 6.01, 3.66], [4.23, 3.19, 6.28], [1.13, 7.52, 7.9], [10.2, 0.08, 12.61], [0.31, 2.75, 12.84], [14.69, 6.27, 11.26], [10.54, 8.33, 1.63], [6.65, 3.2, 9.6], [14.76, 12.86, 3.13], [10.52, 4.94, 0.35], [2.95, 4.54, 9.84], [0.97, 9.8, 12.64], [6.83, 8.8, 12.74], [2.5, 6.07, 13.62], [4.95, 9.84, 3.19], [4.49, 11.87, 12.44], [11.34, 13.2, 1.89], [4.88, 6.93, 7.45], [12.75, 1.69, 1.28], [8.79, 9.48, 13.86], [1.93, 12.25, 9.43], [7.31, 1.43, 6.64], [14.16, 2.5, 7.89], [7.46, 5.31, 5.65], [1.89, 11.98, 0.52], [6.35, 2.77, 2.99], [12.89, 4.48, 4.01], [6.02, 9.85, 9.27], [13.28, 10.09, 0.67], [6.36, 0.57, 12.45], [3.46, 8.37, 10.68], [14.01, 5.48, 0.4], [5.52, 13.93, 9.19], [11.03, 7.26, 10.33], [9.64, 2.53, 3.67], [8.01, 12.78, 0.02], [2.22, 0.75, 8.14], [6.75, 8.79, 4.44], [2.77, 0.34, 11.96], [8.28, 12.08, 11.2], [11.88, 11.86, 5.54], [14.04, 14.79, 10.71], [1.61, 8.1, 1.4], [13.82, 10.06, 8.42], [12.7, 0.7, 4.96], [7.42, 6.0, 1.7], [14.33, 9.12, 4.6], [12.78, 2.93, 12.63]], "Te": [[9.39, 8.99, 7.05], [10.24, 2.79, 8.38], [9.47, 2.46, 12.1], [6.13, 13.49, 3.31], [3.28, 14.83, 2.24], [13.13, 0.07, 8.35], [7.68, 11.98, 6.9], [8.11, 9.49, 1.51], [11.09, 6.76, 7.71], [2.0, 9.16, 3.77], [0.16, 13.4, 14.18], [11.14, 8.19, 4.05], [9.33, 13.8, 8.2], [9.65, 0.69, 5.71], [1.14, 5.39, 6.29], [12.83, 8.92, 11.28], [10.51, 5.53, 4.57], [1.88, 3.68, 2.15], [14.65, 11.05, 6.21], [8.54, 12.32, 4.3], [7.55, 0.03, 1.45], [0.89, 2.8, 4.53], [5.25, 6.0, 0.37], [11.8, 11.95, 8.63], [2.32, 0.23, 4.81], [8.56, 4.93, 8.91], [12.63, 4.05, 9.17], [5.25, 9.34, 0.66], [2.56, 9.99, 6.81], [11.82, 11.45, 11.42], [5.15, 4.56, 11.1], [8.63, 3.33, 14.56], [8.37, 8.68, 9.65], [4.83, 3.18, 14.54], [3.8, 12.36, 5.82]]}}, "density": {"method": "The volume that VASP's r²SCAN+rVV10 gave after the learned potential's quench.", "known_error": "It was about 4% under the measured density in 32 chalcogenide glasses and films.", "g_per_cm3": 4.8}, "thermal_conductivity": {"method": "Calculated by the harmonic theory of Allen and Feldman, in r²SCAN+rVV10 without spin, by our plane-wave PAW DFT code. That relaxed the cell's atoms again at its volume, to 0.003 eV/Å, and found its force constants by perturbation theory, at 300 eV and Γ. They were interpolated to 4×4×4 wavevectors. The long-ranged forces of the Born charges are left out in this cell, where the filled and empty levels at that k-point, which may be a defect's, lie within 0.5 eV, and the levels there are smeared by 0.05 eV. A mode's diffusivity sums its couplings to the others by the heat flux, and we gave that sum's delta function a Gaussian's standard deviation of 0.32 meV, which is four spacings of the lower half of the modes. The modes have Bose–Einstein statistics, and the structure is frozen at every temperature. Anharmonicity, the long free paths of sound waves, any electrons' heat and a film's interfaces are left out.", "known_error": "It usually reads low, and it failed its check on changes. For about 35 chalcogenide glasses and films at room temperature, it gave a median of about 0.75 of the measured value, and 0.6 to 1.15 for eight in ten. Most bulk selenides read about 0.7, as did Ge₂Sb₂Te₅, the best-measured film, while one laboratory's films and two Te-rich glasses mostly read high. It followed the changes among bulk Ge–Ga–Se glasses, but among like tellurides it did worse than assuming none. Other temperatures are unchecked, and many such glasses soften or crystallise below 600 K.", "at_300_k_w_per_m_k": 0.127, "along_x_y_and_z_at_300_k_w_per_m_k": [0.126, 0.127, 0.128], "by_temperature_w_per_m_k": {"100 K": 0.119, "150 K": 0.124, "200 K": 0.126, "250 K": 0.127, "300 K": 0.127, "400 K": 0.128, "500 K": 0.128, "600 K": 0.128}}, "run_times": ["r²SCAN+rVV10 relaxation, perturbation theory and Allen–Feldman sums in our DFT code (100 atoms): 2,914 s on 16 vCPUs (AMD EPYC)."]}